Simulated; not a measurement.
{"formula": "K4Y3NpSe8", "space_group": "R-3m", "property": "magnetic ordering temperature, exchange couplings and magnons", "method": {"name": "r²SCAN+rVV10 fit to collinear orders' energies, with a classical Monte Carlo", "program": "The DFT code and UppASD 6.0.2", "known_error": "Our tests had too few crystals with such spins to give its error."}, "notes": ["These values belong to the calculated collinear order, which may well not be the real one, and another order would have others.", "The couplings are from the energies of collinear orders, with the relaxed crystal held. 6 runs were made, in cells of up to 32 atoms. The k-meshes have 12 to 16 points.", "The Curie–Weiss temperature is much rougher than an ordering temperature, and can have the wrong sign where couplings compete.", "With the same couplings, quantum spins S would have mean-field and Curie–Weiss temperatures (S + 1)/S times as large as these classical ones.", "The remaining notes are on the crystal's structure and ground state.", "A partly filled 5f shell has several states in r²SCAN, and a calculation can end in one that is up to 0.1 eV per atom above the lowest, with another gap and another ranking of the magnetic orders.", "The ground state's moments on neptunium are the spins alone, without the orbital moments that spin–orbit coupling brings. The real moments on neptunium, and their order, may be quite different, or they may vanish.", "r²SCAN puts the filled 5f levels of neptunium too high and the empty ones too low, so the real gap may be much wider than r²SCAN's.", "With spin–orbit coupling a gap in r²SCAN+rVV10 is usually too narrow, so it needn't be nearer the real one than the gap without.", "r²SCAN+rVV10 can choose the wrong magnetic order, or give one to a crystal that really has none."], "caution": "Some of these results are doubtful; see the notes after them.", "values": {"neel_temperature_K": null}, "structure": {"cell": {"a": 8.422, "c": 22.664}, "sites": [["K", "3a", 0, 0, 0], ["K", "9e", 0.5, 0, 0], ["Y", "9d", 0.5, 0, 0.5], ["Np", "3b", 0, 0, 0.5], ["Se", "6c", 0, 0, 0.2359], ["Se", "18h", 0.1637, 0.8363, 0.0968]], "relaxed_in": "r²SCAN+rVV10", "starting_structure": "a calculated one from the Alexandria database"}, "ground_state": {"method": "r²SCAN+rVV10", "program": "dft", "energy_above_hull_meV_per_atom": 2, "magnetic_order": "antiferromagnetic"}, "notes_on_the_results": {"notes": ["Because of the f moments of Np, none of the figures below is given as a value.", "They are fitted to E = −Σ J e·e over pairs of unit vectors, so a positive J favours parallel spins. There are 2 couplings, out to 9.0 Å, which take in those of longer bonds. Of the couplings, 1 is too small to tell from none, and taken as none. The fit misses the energies by 0.06 meV per spin, where those energies span 12 meV per spin. The spins are Np 4.0 μB, by the orders' net moments. Spin–orbit coupling is left out, and the functional describes the f moments of Np badly, so what follows may be far from the truth.", "The chief couplings in meV, each with the first atom's number of such neighbours and how their spins lie: Np–Np −3.03 (6 at 8.42 Å, 67% opposed).", "All of one atom's couplings add up to: Np +6.06 meV. In such a sum each counts as positive where it favours this order. In the model, parallel spins lie 12 meV per spin above this order, with the structure held.", "Cooled in UppASD, the model ends in a spiral or canted state, 1.5 meV per spin below this order. That gain is 33.3% of the cooled state's energy. In that state the Np–Np pairs at 8.42 Å that are parallel in this order have a mean cosine of −0.50, and the Np–Np pairs at 8.42 Å that are opposed in this order have a mean cosine of −0.50.", "In a classical Monte Carlo (UppASD) the cooled state orders at 11 K, against 35 K in mean field. That state isn't the collinear order that was calculated. In one direction its order has next to no stiffness, since its layers or chains are hardly coupled or since couplings cancel, and a lone layer or chain of such spins never quite orders. So the Monte Carlo's figure is only an estimate: the temperature at which the order spreads across the finite sample that was simulated, or across one of its layers. Whether and where the real crystal orders would depend on its anisotropy and on quantum fluctuations, which are left out. The Curie–Weiss temperature is −70 K for these classical spins.", "The remaining notes are on the crystal's structure and ground state.", "The ground state's band edges weren't searched for again with spin–orbit coupling, so its gap with that may be too wide."]}, "run_times": {"this_property": ["r²SCAN+rVV10 single point, 6 runs (32 atoms, spin-polarised): from 30 s (16 k-points) to 4.3 min (12 k-points) on 16 vCPUs, summing to 13 min.", "UppASD, classical Heisenberg Monte Carlo temperature scan with the model's ground state (2 spins and 6 couplings per cell, supercells of some thousands of spins): 77 s on 16 vCPUs (AMD EPYC).", "Together these used 3.8 vCPU-hours."]}}